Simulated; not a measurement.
{"formula": "CsNpSn2Br8", "space_group": "P-1", "property": "effective masses", "method": {"name": "r²SCAN+rVV10 without spin–orbit coupling or phonons, as the bare bands' conductivity masses, averaged over each edge's carriers at 300 K", "program": "The DFT code and BoltzTraP2 26.3.1"}, "notes": ["A carrier's mass is the harmonic mean over directions.", "The distance to the next band is the least at one k-point, among the states within 0.1 eV of the edge.", "A density-of-states mass is that of one band with both spins which would hold as many carriers.", "The moments are held in their order, which a real crystal may have lost at 300 K. Another order, even of nearly the same energy, can halve or double a heavy mass.", "Values are capped at 50 mₑ. A heavier mass is only rough, and the interpolation's noise can make it far too light.", "In reality an actinide's 5f bands are much changed by spin–orbit coupling and by correlation, which are left out, so the figures for any edge that is made of them are only a rough guide.", "Coordinates of k are in the reciprocal axes of the conventional cell.", "The remaining notes are on the crystal's structure and ground state.", "A partly filled 5f shell has several states in r²SCAN, and a calculation can end in one that is up to 0.1 eV per atom above the lowest, with another gap and another ranking of the magnetic orders.", "The ground state's moments on neptunium are the spins alone, without the orbital moments that spin–orbit coupling brings. The real moments on neptunium, and their order, may be quite different, or they may vanish.", "r²SCAN puts the filled 5f levels of neptunium too high and the empty ones too low, so the real gap may be much wider than r²SCAN's, as it was by 1.5 to 2 eV in our tests of three dioxides.", "With spin–orbit coupling a gap in r²SCAN+rVV10 is usually too narrow, so it needn't be nearer the real one than the gap without.", "r²SCAN+rVV10 can choose the wrong magnetic order, or give one to a crystal that really has none."], "caution": "Some of these results are doubtful; see the notes after them.", "structure": {"cell": {"a": 6.697, "b": 6.872, "c": 9.863, "alpha": 80.19, "beta": 82.9, "gamma": 89.77}, "sites": [["Cs", "1a", 0, 0, 0], ["Np", "1b", 0, 0, 0.5], ["Sn", "2i", 0.5064, 0.5259, 0.2427], ["Br", "2i", 0.2525, 0.3566, 0.4794], ["Br", "2i", 0.2739, 0.8861, 0.2817], ["Br", "2i", 0.256, 0.8388, 0.7036], ["Br", "2i", 0.233, 0.4467, 0.0825]], "relaxed_in": "r²SCAN+rVV10", "starting_structure": "a calculated one from the Alexandria database"}, "values": {"electron_mass_mₑ": "over 50", "electron_masses_by_direction_mₑ": {"at 4° from [1−10]": 32, "at 25° from [110]": "over 50", "at 12° from c": "over 50"}, "electron_density_of_states_mass_mₑ": 13, "effective_density_of_conduction_states_at_300_K_per_cm3": 1.2e+21, "conduction_bottom_at": "zone-boundary point k = (0, 0, 0.5)", "distance_to_the_next_conduction_band_of_its_spin_eV": 0.04, "distance_to_the_conduction_bottom_of_the_other_spin_eV": 0.21, "hole_mass_mₑ": 5.3, "hole_masses_by_direction_mₑ": {"at 3° from [1−10]": 1.9, "at 5° from [110]": 34, "normal to the ab plane": "over 50"}, "hole_density_of_states_mass_mₑ": 6.5, "effective_density_of_valence_states_at_300_K_per_cm3": 4.2e+20, "valence_top_at": "zone-boundary point k = (0.5, 0, 0.5)", "distance_to_the_next_valence_band_of_its_spin_eV": 0.07, "distance_to_the_valence_top_of_the_other_spin_eV": 1.15}, "ground_state": {"method": "r²SCAN+rVV10", "program": "dft", "energy_above_hull_meV_per_atom": 91, "magnetic_order": "ferromagnetic", "kind_of_order_is_decided_in_this_method": false}, "notes_on_the_results": {"notes": ["Electrons, whose edge lies at the zone-boundary point k = (0, 0, 0.5): 32.1 mₑ at 4° from [1−10], 88 at 25° from [110] and 140 at 12° from c, with a harmonic mean of 60. Their density-of-states mass, that of one band with both spins which would hold as many carriers as all their valleys do, is 12.9 mₑ. At the edge's own wavevector, the next band of its spin lies 0.12 eV higher. Among the states within 0.1 eV of the edge, that vertical distance falls to about 0.04 eV. The other spin's edge lies about 0.21 eV higher.", "Holes, whose edge lies at the zone-boundary point k = (0.5, 0, 0.5): 1.86 mₑ at 3° from [1−10], 33.9 at 5° from [110] and 390 normal to the ab plane, with a harmonic mean of 5.28. Their density-of-states mass, that of one band with both spins which would hold as many carriers as all their valleys do, is 6.50 mₑ. At the edge's own wavevector, the next band of its spin lies 0.15 eV lower. Among the states within 0.1 eV of the edge, that vertical distance falls to about 0.07 eV. The other spin's edge lies about 1.15 eV lower.", "HSE06 puts the conduction bottom at zone-boundary point k = (0, 0.5, 0), so the electrons' masses may differ from these.", "The remaining notes are on the crystal's structure and ground state.", "The crystal's relaxation moved far from the starting structure.", "The magnetic order is undecided, since the lowest states are too close to rank with confidence."], "on_the_method": {"known_error": "We have no test on magnets or on bands as narrow as its electrons' and holes', whose masses depend strongly on the functional, and whose real carriers often hop as small polarons."}}, "run_times": {"this_property": ["r²SCAN+rVV10 single point with band energies, 6 runs (12 atoms, 96 k-points, spin-polarised): from 2.0 min (bands at 64 k-points) to 4.3 min (bands at 320 k-points) on 16 vCPUs (Intel Xeon), summing to 19 min.", "BoltzTraP2, band interpolation and Boltzmann transport (12 atoms, 10 bands, 595 irreducible k-points): 9 s on 4 vCPUs (AMD EPYC).", "Together these used 4.9 vCPU-hours."]}}